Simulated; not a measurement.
{"formula": "K2BaFeO4", "space_group": "I-4", "property": "orbital make-up of the electronic states", "method": {"name": "r²SCAN+U (U = 2.5 eV on Fe), with Löwdin's projections of the states", "program": "our DFT code", "known_error": "In our tests on eleven compounds of Cr to Ni, VASP's U, which acts on other orbitals than our DFT code's, gave the d states 1 to 9 points more of the valence edge, in one made the lowest empty state another band's, and moved the d states' centre up by up to 0.4 eV and the anion's p down by up to 0.6 in the five where those were compared, while another choice of orbitals often changes a share by 10 to 60% of itself."}, "notes": ["Our DFT code projects the states on free atoms' orbitals, made orthogonal by Löwdin's method, and our own script averages over energy, so counts and shares are approximate.", "A shell's centre is the mean energy of the middle 80% of its filled states, over all its element's atoms, and its marks are the means around their 10% and 90% points. Its count includes its share of the bonds, so a formally empty shell has one too.", "What a shell has below the lowest energy that is counted, as in the 2s bands of N, O and F, is left out, so its count can be short.", "Energies are from the valence-band top, and states are counted down to −12 eV, or −17 for K 3p and Ba 5p. A shell may have gaps between its marks, so its centre is a mean and needn't be a level. Weight in a distant band can pull a mark far out, and the centre too.", "The U lowers the filled states of the shell that it acts on and raises the empty ones, so these figures depend on its size.", "The shares of the highest filled and the lowest empty state are means over any states that are degenerate with them. Those within 0.3 eV can differ, since a flatter band nearby can outweigh that state.", "The rest of the states lies in shells that aren't named, such as most elements' outer s, or in no orbital, as between the atoms. Most metals' empty p shells aren't projected on, so their neighbours' counts and shares take in part of that weight.", "The empty d shell of Ba is projected on for the shares, and not for the counts.", "The d shell of Ba is wide enough to take in part of the neighbours' states, so its weight in the filled states can be too high.", "These states are calculated without spin–orbit coupling, which would split Ba 5p.", "The remaining notes are on the crystal's structure and ground state.", "In our tests on oxides, the gap in r²SCAN with a U missed measured ones by 0.5 eV on average, and was about as often too wide as too narrow.", "r²SCAN+U can choose the wrong magnetic order, or give one to a crystal that really has none."], "caution": "The crystal's structure or ground state is in some doubt; see the notes after the results.", "structure": {"cell": {"a": 6.196, "c": 7.561}, "sites": [["K", "2a", 0, 0, 0], ["K", "2c", 0, 0.5, 0.25], ["Ba", "2b", 0, 0, 0.5], ["Fe", "2d", 0, 0.5, 0.75], ["O", "8g", 0.1897, 0.3035, 0.6679]], "relaxed_in": "r²SCAN+U (U = 2.5 eV on Fe)", "starting_structure": "a calculated one from the Alexandria database"}, "values": {"filled_shells": {"K 3p": {"electrons_per_atom": 6.0, "centre_eV": -12.48, "lower_mark_eV": -13.3, "upper_mark_eV": -11.8}, "Ba 5p": {"electrons_per_atom": 5.8, "centre_eV": -10.73, "lower_mark_eV": -10.8, "upper_mark_eV": -9.9}, "Fe 3d": {"electrons_per_atom": 5.7, "centre_eV": -4.57, "lower_mark_eV": -5.8, "upper_mark_eV": -1.2}, "O 2p": {"electrons_per_atom": 5.2, "centre_eV": -1.53, "lower_mark_eV": -3.6, "upper_mark_eV": -0.2}}, "shares_within_0.3_eV_of_the_valence_band_top_percent": {"O 2p": 85, "Fe 3d": 8, "Ba 5d": 2, "the rest": 4}, "shares_within_0.3_eV_of_the_conduction_band_bottom_percent": {"O 2p": 57, "Fe 3d": 32, "Ba 5d": 4, "the rest": 8}, "shares_of_the_highest_filled_state_percent": {"O 2p": 88, "Fe 3d": 6, "Ba 5d": 2, "the rest": 4}, "shares_of_the_lowest_empty_state_percent": {"O 2p": 53, "Fe 3d": 31, "Ba 5d": 7, "the rest": 8}}, "ground_state": {"method": "r²SCAN+U", "program": "our DFT code", "energy_above_hull_meV_per_atom": 63, "magnetic_order": "antiferromagnetic"}, "notes_on_the_results": {"notes": ["The highest energy at which K 3p holds most of the states is −11.79 eV, and the next band begins 0.90 eV above that. The highest energy at which Ba 5p holds most of the states is −10.59 eV, and the next band begins 4.65 eV above that.", "The remaining notes are on the crystal's structure and ground state.", "The electrons with a U may settle in several states, and this is the lowest that a search found in this cell."]}, "run_times": {"this_property": ["Our DFT code, r²SCAN+U single point with density of states, 2 runs (16 atoms, 75 k-points, 726-point k-mesh for the density of states, spin-polarised): 6.8 to 7.1 min each on 16 vCPUs (Intel Xeon).", "Of these, the runs added for the analysis of the shells (methods run: r²SCAN+U) used 1.8 vCPU-hours.", "Of these, the runs added for the analysis of the band edges (methods run: r²SCAN+U) used 1.9 vCPU-hours.", "A calculation may also rest on runs that weren't added for it."]}}